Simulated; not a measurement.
{"formula": "Sr3In9Al2", "space_group": "Immm", "property": "Bader charges", "method": {"name": "r²SCAN, with Bader's analysis of the density", "program": "our DFT code", "known_error": "In our tests on over 100 crystals, our DFT code's and VASP's mean charges of an element differed by 0.01 e in the median, and by about 0.3 e at most, in perchlorates, where our DFT code's match a calculation with all the electrons."}, "notes": ["Sites are numbered by element in the order of the structure's list, and are given only where an element's atoms differ by 0.05 e or more.", "A Bader charge is not an oxidation state: in a salt it's usually smaller, and in an alloy it also counts how the atoms share the space.", "Our own script averages the atoms' charges, and gives any maximum of the density on a bond between two like atoms of a non-metal or metalloid to those atoms.", "Electrons between the atoms, as in an electride, count as an atom's unless the density has a maximum there."], "values": {"mean_charges_e": {"Sr": 1.34, "In": -0.46, "Al": 0.05}, "charges_of_unlike_sites_e": {"In1": -0.31, "In2": -0.37, "In3": -0.58}, "mean_basin_volumes_Å3": {"Sr": 21.0, "In": 30.1, "Al": 22.5}}, "structure": {"cell": {"a": 4.855, "b": 11.317, "c": 13.807}, "sites": [["Sr", "2a", 0, 0, 0], ["Sr", "4i", 0, 0, 0.3142], ["In", "2d", 0.5, 0, 0.5], ["In", "8l", 0, 0.2779, 0.1392], ["In", "8l", 0, 0.3718, 0.3436], ["Al", "4h", 0, 0.2045, 0.5]], "relaxed_in": "r²SCAN", "starting_structure": "a calculated one from the Alexandria database"}, "ground_state": {"method": "r²SCAN", "program": "our DFT code", "energy_above_hull_meV_per_atom": 57, "magnetic_order": "none"}, "run_times": {"this_property": ["Our DFT code, r²SCAN single point with Bader charges (14 atoms, 288 k-points): 16 s on 16 vCPUs (AMD EPYC)."]}}